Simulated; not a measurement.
{"material": "monolayer ZrNCl on Pd(111)", "family": "contacts to monolayer semiconductors", "design": {"channel": "ZrNCl", "contact": "Pd", "face": null}, "system": "monolayer ZrNCl on Pd(111)", "channel": "ZrNCl", "contact": "Pd", "contact_structure": "fcc", "contact_face": "(111)", "method": "One unstrained sheet on a slab of the contact, relaxed in r²SCAN+rVV10 by our DFT code, with 0.1 eV of Gaussian smearing, from a structure that the learned potential PET-MAD had chosen and relaxed. The free sheet's HSE06 band edges, with spin–orbit shifts from r²SCAN in VASP, are placed by the electrostatic potential at the sheet's innermost atoms. The values are the cells' weighted mean.", "check_against_measurements": {"summary": "Against published spectra of 18 monolayers on clean conductors (such as those of Bruix et al.), hole barriers were 0.20 eV off (root mean square, and 0.64 at worst), and the change from one channel to another 0.13 eV off, while three monolayer transistors' electron barriers (Xing et al. and Liu et al.) were 0.16 to 0.63 eV under the calculated ones. The change from one contact to another is much less sure: in those spectra it was 0.23 eV off, no better than predicting no change (0.20), and in devices, mostly of thicker flakes that were calculated as one sheet, it was 0.34 eV off against 0.42, a gain that rests on one laboratory's series, with only 5 of 14 large calculated changes measured at half their size or more. One more measured contact gave no result, as its relaxation didn't settle. A later comparison, with one spectrum each of MoSSe, WSSe, PtTe₂, phosphorene, arsenene and PbI₂ (such as that of Sakano et al.), was worse: their hole barriers were 0.38 eV off (0.73 for phosphorene), and a change of channel 0.41 eV, against 0.73 for predicting none. Beyond those, only the dichalcogenides of Mo and W, PtSe₂, InSe and GaSe were compared. The other properties, the metallic compounds and most of the other contacts weren't.", "properties": {"electron barrier": {"bar": "missed, with an error of 0.23 eV in a change of contact in spectra, against 0.20 for predicting no change, though it met the bar in devices and, over all the spectra, for a change of channel", "least_change_taken_as_resolved": "0.45 eV"}, "hole barrier": {"bar": "missed, with an error of 0.23 eV in a change of contact in spectra, against 0.20 for predicting no change, though it met the bar in devices and, over all the spectra, for a change of channel", "least_change_taken_as_resolved": "0.45 eV"}}, "failed": {"a barrier's change between two contacts, against spectra": "an error in a change of 0.23 eV, against a bar of 0.40 and 0.20 for predicting no change, though it beat that against devices"}}, "limits": "This is an ideal, clean and static contact to an undoped sheet, unlike a metal that is evaporated straight onto one. The free sheet's edges are moved rigidly, which leaves out the contact's screening of the gap and the mixing of their states. Barriers read from transistors can be far lower. Only pure Fe, Co and Ni have spin, and no charge density wave is looked for, though a contact's free top layer can relax into one. The sheet can shift one thin slab's work function by up to about 0.3 eV.", "definitions": "The electron barrier is the sheet's conduction edge less the Fermi level, and the hole barrier the Fermi level less its valence edge. The spacing is between the two facing planes of atoms. The work of separation parts the two without letting either relax.", "free_sheet": {"structure": "β", "lattice_A": [3.604, 3.604], "ionisation_energy_eV": 7.379, "electron_affinity_eV": 4.498}, "values": {"electron_barrier_eV": 0.207, "hole_barrier_eV": 2.675, "work_function_of_slab_underside_eV": 5.328, "vacuum_level_change_on_adding_sheet_eV": -0.578, "rigid_work_of_separation_J_per_m2": 0.521, "spacing_between_outer_planes_A": 2.721}, "cells": [{"contact_thickness": "4 planes", "contact_strains": [0.0008, 0.0008], "area_A2": 78.73, "weight": 0.5, "values": {"electron_barrier_eV": 0.217, "hole_barrier_eV": 2.664, "work_function_of_slab_underside_eV": 5.356, "vacuum_level_change_on_adding_sheet_eV": -0.598, "rigid_work_of_separation_J_per_m2": 0.511, "spacing_between_outer_planes_A": 2.731}, "largest_force_eV_per_A": 0.017, "structure_from_learned_potential": {"cell_A": [[-1.802, 9.363, 0.0], [-7.207, -6.242, 0.0], [0.0, 0.0, 29.743]], "symbols": ["Zr", "Zr", "N", "N", "Cl", "Cl", "Zr", "Zr", "N", "N", "Cl", "Cl", "Zr", "Zr", "N", "N", "Cl", "Cl", "Zr", "Zr", "N", "N", "Cl", "Cl", "Zr", "Zr", "N", "N", "Cl", "Cl", "Zr", "Zr", "N", "N", "Cl", "Cl", "Zr", "Zr", "N", "N", "Cl", "Cl", "Pd", "Pd", "Pd", "Pd", "Pd", "Pd", "Pd", "Pd", "Pd", "Pd", "Pd", "Pd", "Pd", "Pd", "Pd", "Pd", "Pd", "Pd", "Pd", "Pd", "Pd", "Pd", "Pd", "Pd", "Pd", "Pd", "Pd", "Pd", "Pd", "Pd", "Pd", "Pd", "Pd", "Pd", "Pd", "Pd", "Pd", "Pd", "Pd", "Pd", "Pd", "Pd", "Pd", "Pd", "Pd", "Pd", "Pd", "Pd"], "positions_A": [[-6.342, -3.632, 20.94], [-4.542, -2.589, 18.332], [-6.342, -3.634, 18.748], [-4.542, -2.592, 20.482], [-6.346, -1.554, 22.743], [-6.322, -1.548, 16.462], [-8.144, -0.513, 20.942], [-6.344, 0.526, 18.336], [-8.147, -0.517, 18.748], [-6.344, 0.526, 20.485], [-8.148, 1.568, 22.743], [-8.132, 1.557, 16.462], [-4.539, -0.511, 20.942], [-2.737, 0.529, 18.335], [-4.539, -0.51, 18.753], [-2.737, 0.527, 20.484], [-4.544, 1.568, 22.743], [-4.541, 1.568, 16.459], [-6.341, 2.609, 20.942], [-4.542, 3.651, 18.335], [-6.34, 2.605, 18.753], [-4.541, 3.651, 20.484], [-6.346, 4.69, 22.743], [-6.349, 4.669, 16.461], [-0.934, -0.511, 20.942], [0.868, 0.527, 18.333], [-0.932, -0.512, 18.748], [0.867, 0.528, 20.483], [-0.939, 1.568, 22.743], [-0.955, 1.585, 16.46], [-2.739, 2.61, 20.942], [-0.94, 3.646, 18.333], [-2.742, 2.608, 18.753], [-0.937, 3.647, 20.482], [-2.741, 4.689, 22.743], [-2.759, 4.683, 16.461], [-4.541, 5.732, 20.941], [-2.74, 6.77, 18.334], [-4.543, 5.733, 18.748], [-2.739, 6.769, 20.483], [-4.543, 7.809, 22.743], [-4.537, 7.83, 16.461], [0.003, 0.006, 13.77], [-0.898, 4.684, 13.771], [-1.79, 2.08, 13.783], [-2.702, -0.525, 13.79], [-3.607, -3.116, 13.774], [-2.702, 6.766, 13.754], [-3.595, 4.17, 13.792], [-4.503, 1.567, 13.804], [-5.414, -1.04, 13.781], [-6.305, -3.636, 13.75], [-6.306, 3.657, 13.782], [-7.213, 1.05, 13.786], [-7.508, 2.601, 11.508], [-6.607, -2.081, 11.508], [-0.3, 1.56, 11.508], [-1.201, -1.04, 11.508], [-3.904, 5.722, 11.508], [-1.201, 6.242, 11.508], [-2.102, 3.641, 11.508], [-3.003, 1.04, 11.508], [-3.904, -1.56, 11.508], [-4.805, -4.161, 11.508], [-4.805, 3.121, 11.508], [-5.706, 0.52, 11.508], [-6.006, 2.081, 9.27], [-5.105, -2.601, 9.27], [-7.808, 4.161, 9.27], [-1.502, 7.802, 9.27], [-2.402, 5.201, 9.27], [-6.907, -0.52, 9.27], [-0.601, 3.121, 9.27], [-1.502, 0.52, 9.27], [-2.402, -2.081, 9.27], [-5.105, 4.681, 9.27], [-3.303, 2.601, 9.27], [-4.204, 0.0, 9.27], [-4.505, 1.56, 7.0], [-5.406, 6.242, 7.0], [-6.306, 3.641, 7.0], [-7.207, 1.04, 7.0], [-0.901, 4.681, 7.0], [-5.406, -1.04, 7.0], [-6.306, -3.641, 7.0], [0.0, 0.0, 7.0], [-2.703, 6.762, 7.0], [-3.604, 4.161, 7.0], [-1.802, 2.081, 7.0], [-2.703, -0.52, 7.0]]}, "structure_after_dft": {"cell_A": [[-1.802, 9.363, 0.0], [-7.207, -6.242, 0.0], [0.0, 0.0, 29.743]], "symbols": ["Zr", "Zr", "N", "N", "Cl", "Cl", "Zr", "Zr", "N", "N", "Cl", "Cl", "Zr", "Zr", "N", "N", "Cl", "Cl", "Zr", "Zr", "N", "N", "Cl", "Cl", "Zr", "Zr", "N", "N", "Cl", "Cl", "Zr", "Zr", "N", "N", "Cl", "Cl", "Zr", "Zr", "N", "N", "Cl", "Cl", "Pd", "Pd", "Pd", "Pd", "Pd", "Pd", "Pd", "Pd", "Pd", "Pd", "Pd", "Pd", "Pd", "Pd", "Pd", "Pd", "Pd", "Pd", "Pd", "Pd", "Pd", "Pd", "Pd", "Pd", "Pd", "Pd", "Pd", "Pd", "Pd", "Pd", "Pd", "Pd", "Pd", "Pd", "Pd", "Pd", "Pd", "Pd", "Pd", "Pd", "Pd", "Pd", "Pd", "Pd", "Pd", "Pd", "Pd", "Pd"], "positions_A": [[-6.343, -3.634, 20.934], [-4.542, -2.591, 18.323], [-6.343, -3.634, 18.759], [-4.542, -2.592, 20.483], [-6.344, -1.554, 22.739], [-6.329, -1.547, 16.493], [-8.145, -0.514, 20.934], [-6.344, 0.526, 18.322], [-8.147, -0.515, 18.759], [-6.344, 0.526, 20.484], [-8.146, 1.568, 22.739], [-8.135, 1.559, 16.493], [-4.541, -0.512, 20.935], [-2.738, 0.528, 18.322], [-4.54, -0.511, 18.762], [-2.738, 0.528, 20.484], [-4.541, 1.568, 22.739], [-4.54, 1.567, 16.479], [-6.343, 2.608, 20.934], [-4.542, 3.65, 18.322], [-6.342, 2.606, 18.762], [-4.542, 3.65, 20.484], [-6.343, 4.69, 22.739], [-6.345, 4.673, 16.493], [-0.937, -0.512, 20.934], [0.867, 0.527, 18.322], [-0.935, -0.512, 18.759], [0.866, 0.528, 20.482], [-0.936, 1.568, 22.739], [-0.951, 1.579, 16.492], [-2.74, 2.608, 20.934], [-0.94, 3.646, 18.322], [-2.742, 2.609, 18.762], [-0.938, 3.647, 20.482], [-2.739, 4.689, 22.739], [-2.754, 4.684, 16.492], [-4.542, 5.73, 20.934], [-2.74, 6.77, 18.322], [-4.543, 5.732, 18.76], [-2.74, 6.769, 20.482], [-4.541, 7.809, 22.739], [-4.538, 7.824, 16.492], [-0.001, 0.001, 13.747], [-0.899, 4.682, 13.748], [-1.795, 2.078, 13.767], [-2.704, -0.528, 13.768], [-3.603, -3.122, 13.748], [-2.702, 6.762, 13.739], [-3.596, 4.164, 13.77], [-4.505, 1.561, 13.792], [-5.411, -1.044, 13.764], [-6.306, -3.641, 13.738], [-6.307, 3.648, 13.765], [-7.213, 1.045, 13.766], [-7.508, 2.601, 11.498], [-6.607, -2.081, 11.498], [-0.3, 1.56, 11.498], [-1.201, -1.04, 11.498], [-3.904, 5.722, 11.498], [-1.201, 6.242, 11.498], [-2.102, 3.641, 11.498], [-3.003, 1.04, 11.498], [-3.904, -1.56, 11.498], [-4.805, -4.161, 11.498], [-4.805, 3.121, 11.498], [-5.706, 0.52, 11.498], [-6.006, 2.081, 9.266], [-5.105, -2.601, 9.266], [-7.808, 4.161, 9.266], [-1.502, 7.802, 9.266], [-2.402, 5.201, 9.266], [-6.907, -0.52, 9.266], [-0.601, 3.121, 9.266], [-1.502, 0.52, 9.266], [-2.402, -2.081, 9.266], [-5.105, 4.681, 9.266], [-3.303, 2.601, 9.266], [-4.204, 0.0, 9.266], [-4.505, 1.56, 7.008], [-5.406, 6.242, 7.008], [-6.306, 3.641, 7.008], [-7.207, 1.04, 7.008], [-0.901, 4.681, 7.008], [-5.406, -1.04, 7.008], [-6.306, -3.641, 7.008], [0.0, 0.0, 7.008], [-2.703, 6.762, 7.008], [-3.604, 4.161, 7.008], [-1.802, 2.081, 7.008], [-2.703, -0.52, 7.008]]}}, {"contact_thickness": "5 planes", "contact_strains": [0.0008, 0.0008], "area_A2": 78.73, "weight": 0.5, "values": {"electron_barrier_eV": 0.196, "hole_barrier_eV": 2.685, "work_function_of_slab_underside_eV": 5.3, "vacuum_level_change_on_adding_sheet_eV": -0.557, "rigid_work_of_separation_J_per_m2": 0.531, "spacing_between_outer_planes_A": 2.71}, "largest_force_eV_per_A": 0.012, "structure_from_learned_potential": {"cell_A": [[-1.802, 9.363, 0.0], [-7.207, -6.242, 0.0], [0.0, 0.0, 32.006]], "symbols": ["Zr", "Zr", "N", "N", "Cl", "Cl", "Zr", "Zr", "N", "N", "Cl", "Cl", "Zr", "Zr", "N", "N", "Cl", "Cl", "Zr", "Zr", "N", "N", "Cl", "Cl", "Zr", "Zr", "N", "N", "Cl", "Cl", "Zr", "Zr", "N", "N", "Cl", "Cl", "Zr", "Zr", "N", "N", "Cl", "Cl", "Pd", "Pd", "Pd", "Pd", "Pd", "Pd", "Pd", "Pd", "Pd", "Pd", "Pd", "Pd", "Pd", "Pd", "Pd", "Pd", "Pd", "Pd", "Pd", "Pd", "Pd", "Pd", "Pd", "Pd", "Pd", "Pd", "Pd", "Pd", "Pd", "Pd", "Pd", "Pd", "Pd", "Pd", "Pd", "Pd", "Pd", "Pd", "Pd", "Pd", "Pd", "Pd", "Pd", "Pd", "Pd", "Pd", "Pd", "Pd", "Pd", "Pd", "Pd", "Pd", "Pd", "Pd", "Pd", "Pd", "Pd", "Pd", "Pd", "Pd"], "positions_A": [[-6.34, -3.633, 23.202], [-4.54, -2.589, 20.594], [-6.341, -3.634, 21.009], [-4.54, -2.593, 22.744], [-6.344, -1.555, 25.005], [-6.32, -1.548, 18.724], [-8.143, -0.514, 23.204], [-6.343, 0.525, 20.598], [-8.145, -0.518, 21.01], [-6.343, 0.525, 22.748], [-8.146, 1.567, 25.006], [-8.13, 1.556, 18.725], [-4.538, -0.511, 23.205], [-2.735, 0.528, 20.597], [-4.537, -0.51, 21.016], [-2.734, 0.526, 22.747], [-4.542, 1.567, 25.005], [-4.54, 1.567, 18.722], [-6.339, 2.608, 23.205], [-4.541, 3.651, 20.597], [-6.338, 2.604, 21.016], [-4.539, 3.651, 22.747], [-6.344, 4.69, 25.005], [-6.348, 4.668, 18.724], [-0.932, -0.511, 23.204], [0.87, 0.526, 20.596], [-0.93, -0.512, 21.01], [0.869, 0.527, 22.745], [-0.937, 1.567, 25.005], [-0.953, 1.586, 18.722], [-2.737, 2.609, 23.204], [-0.939, 3.645, 20.596], [-2.74, 2.608, 21.015], [-0.935, 3.646, 22.745], [-2.74, 4.689, 25.005], [-2.758, 4.683, 18.724], [-4.539, 5.732, 23.203], [-2.738, 6.77, 20.596], [-4.541, 5.733, 21.01], [-2.737, 6.769, 22.745], [-4.542, 7.808, 25.005], [-4.535, 7.83, 18.724], [0.003, 0.006, 16.034], [-0.898, 4.684, 16.034], [-1.79, 2.08, 16.046], [-2.703, -0.526, 16.053], [-3.607, -3.116, 16.036], [-2.703, 6.765, 16.018], [-3.595, 4.17, 16.054], [-4.504, 1.566, 16.066], [-5.414, -1.04, 16.044], [-6.305, -3.636, 16.014], [-6.306, 3.657, 16.045], [-7.214, 1.05, 16.049], [-7.508, 2.601, 13.767], [-6.607, -2.081, 13.767], [-0.3, 1.56, 13.767], [-1.201, -1.04, 13.767], [-3.904, 5.722, 13.767], [-1.201, 6.242, 13.767], [-2.102, 3.641, 13.767], [-3.003, 1.04, 13.767], [-3.904, -1.56, 13.767], [-4.805, -4.161, 13.767], [-4.805, 3.121, 13.767], [-5.706, 0.52, 13.767], [-6.006, 2.081, 11.52], [-5.105, -2.601, 11.52], [-7.808, 4.161, 11.52], [-1.502, 7.802, 11.52], [-2.402, 5.201, 11.52], [-6.907, -0.52, 11.52], [-0.601, 3.121, 11.52], [-1.502, 0.52, 11.52], [-2.402, -2.081, 11.52], [-5.105, 4.681, 11.52], [-3.303, 2.601, 11.52], [-4.204, 0.0, 11.52], [-4.505, 1.56, 9.273], [-5.406, 6.242, 9.273], [-6.306, 3.641, 9.273], [-7.207, 1.04, 9.273], [-0.901, 4.681, 9.273], [-5.406, -1.04, 9.273], [-6.306, -3.641, 9.273], [0.0, 0.0, 9.273], [-2.703, 6.762, 9.273], [-3.604, 4.161, 9.273], [-1.802, 2.081, 9.273], [-2.703, -0.52, 9.273], [-3.003, 1.04, 7.0], [-3.904, 5.722, 7.0], [-4.805, 3.121, 7.0], [-5.706, 0.52, 7.0], [-6.607, -2.081, 7.0], [-3.904, -1.56, 7.0], [-6.607, 5.201, 7.0], [-7.508, 2.601, 7.0], [-1.201, 6.242, 7.0], [-2.102, 3.641, 7.0], [-0.3, 1.56, 7.0], [-1.201, -1.04, 7.0]]}, "structure_after_dft": {"cell_A": [[-1.802, 9.363, 0.0], [-7.207, -6.242, 0.0], [0.0, 0.0, 32.006]], "symbols": ["Zr", "Zr", "N", "N", "Cl", "Cl", "Zr", "Zr", "N", "N", "Cl", "Cl", "Zr", "Zr", "N", "N", "Cl", "Cl", "Zr", "Zr", "N", "N", "Cl", "Cl", "Zr", "Zr", "N", "N", "Cl", "Cl", "Zr", "Zr", "N", "N", "Cl", "Cl", "Zr", "Zr", "N", "N", "Cl", "Cl", "Pd", "Pd", "Pd", "Pd", "Pd", "Pd", "Pd", "Pd", "Pd", "Pd", "Pd", "Pd", "Pd", "Pd", "Pd", "Pd", "Pd", "Pd", "Pd", "Pd", "Pd", "Pd", "Pd", "Pd", "Pd", "Pd", "Pd", "Pd", "Pd", "Pd", "Pd", "Pd", "Pd", "Pd", "Pd", "Pd", "Pd", "Pd", "Pd", "Pd", "Pd", "Pd", "Pd", "Pd", "Pd", "Pd", "Pd", "Pd", "Pd", "Pd", "Pd", "Pd", "Pd", "Pd", "Pd", "Pd", "Pd", "Pd", "Pd", "Pd"], "positions_A": [[-6.341, -3.634, 23.178], [-4.54, -2.591, 20.568], [-6.341, -3.634, 21.001], [-4.54, -2.593, 22.726], [-6.342, -1.554, 24.983], [-6.325, -1.547, 18.733], [-8.144, -0.514, 23.177], [-6.342, 0.526, 20.568], [-8.145, -0.516, 21.001], [-6.342, 0.525, 22.728], [-8.144, 1.567, 24.982], [-8.131, 1.558, 18.733], [-4.539, -0.513, 23.178], [-2.736, 0.528, 20.568], [-4.538, -0.511, 21.005], [-2.736, 0.527, 22.728], [-4.539, 1.568, 24.983], [-4.538, 1.567, 18.721], [-6.341, 2.607, 23.178], [-4.54, 3.649, 20.568], [-6.34, 2.605, 21.005], [-4.54, 3.65, 22.728], [-6.341, 4.69, 24.983], [-6.343, 4.67, 18.733], [-0.934, -0.513, 23.177], [0.87, 0.526, 20.568], [-0.932, -0.513, 21.001], [0.868, 0.528, 22.726], [-0.934, 1.567, 24.983], [-0.951, 1.58, 18.732], [-2.738, 2.608, 23.178], [-0.938, 3.646, 20.567], [-2.74, 2.608, 21.005], [-0.936, 3.646, 22.726], [-2.737, 4.689, 24.982], [-2.754, 4.682, 18.732], [-4.54, 5.73, 23.177], [-2.738, 6.769, 20.567], [-4.541, 5.732, 21.001], [-2.738, 6.769, 22.725], [-4.539, 7.809, 24.982], [-4.536, 7.825, 18.732], [-0.001, 0.001, 16.007], [-0.899, 4.683, 16.008], [-1.793, 2.076, 16.029], [-2.704, -0.529, 16.029], [-3.603, -3.121, 16.008], [-2.702, 6.763, 16.001], [-3.594, 4.166, 16.03], [-4.504, 1.562, 16.052], [-5.413, -1.043, 16.026], [-6.306, -3.64, 16.001], [-6.306, 3.651, 16.027], [-7.214, 1.047, 16.027], [-7.508, 2.601, 13.762], [-6.607, -2.081, 13.762], [-0.3, 1.56, 13.762], [-1.201, -1.04, 13.762], [-3.904, 5.722, 13.762], [-1.201, 6.242, 13.762], [-2.102, 3.641, 13.762], [-3.003, 1.04, 13.762], [-3.904, -1.56, 13.762], [-4.805, -4.161, 13.762], [-4.805, 3.121, 13.762], [-5.706, 0.52, 13.762], [-6.006, 2.081, 11.53], [-5.105, -2.601, 11.53], [-7.808, 4.161, 11.53], [-1.502, 7.802, 11.53], [-2.402, 5.201, 11.53], [-6.907, -0.52, 11.53], [-0.601, 3.121, 11.53], [-1.502, 0.52, 11.53], [-2.402, -2.081, 11.53], [-5.105, 4.681, 11.53], [-3.303, 2.601, 11.53], [-4.204, 0.0, 11.53], [-4.505, 1.56, 9.294], [-5.406, 6.242, 9.294], [-6.306, 3.641, 9.294], [-7.207, 1.04, 9.294], [-0.901, 4.681, 9.294], [-5.406, -1.04, 9.294], [-6.306, -3.641, 9.294], [0.0, 0.0, 9.294], [-2.703, 6.762, 9.294], [-3.604, 4.161, 9.294], [-1.802, 2.081, 9.294], [-2.703, -0.52, 9.294], [-3.003, 1.04, 7.041], [-3.904, 5.722, 7.041], [-4.805, 3.121, 7.041], [-5.706, 0.52, 7.041], [-6.607, -2.081, 7.041], [-3.904, -1.56, 7.041], [-6.607, 5.201, 7.041], [-7.508, 2.601, 7.041], [-1.201, 6.242, 7.041], [-2.102, 3.641, 7.041], [-0.3, 1.56, 7.041], [-1.201, -1.04, 7.041]]}}], "notes_on_the_results": {"notes": ["in the slab's own method the sheet's conduction edge lies at −0.05 eV from the Fermi level, so with 0.1 eV of smearing electrons enter that band and hold the Fermi level there; the electron barrier uses HSE06's edge with its spin–orbit shift, which lies at +0.26 eV from that one"]}, "run_times": ["starting structure from the learned potential PET-MAD, 2 runs (90 to 102 atoms): 26 to 34 s each on 16 vCPUs (AMD EPYC, Intel Xeon).", "r²SCAN+rVV10 relaxation in our DFT code (90 atoms): 1,983 s on 16 vCPUs (Intel Xeon).", "r²SCAN+rVV10 single point in our DFT code, 2 runs (90 to 102 atoms): 271 to 387 s each on 60 vCPUs (Intel Xeon).", "r²SCAN+rVV10 single points on the whole and its two parts in our DFT code (90 atoms): 502 s on 16 vCPUs (Intel Xeon).", "r²SCAN+rVV10 relaxation in our DFT code (102 atoms): 181 s on 60 vCPUs (AMD EPYC).", "r²SCAN+rVV10 single points on the whole and its two parts in our DFT code (102 atoms): 158 s on 60 vCPUs (Intel Xeon)."]}